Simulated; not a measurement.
{"formula": "BaLaAs2Se6", "space_group": "P2_1/c", "property": "relaxed structure and formation energy", "method": {"name": "r²SCAN+rVV10", "program": "dft"}, "notes": ["A learned potential took the relaxation's first steps, and DFT finished it. No distortion of lower symmetry was looked for, except any that an order of spins or orbitals brings, so the crystal may be unstable against one.", "The hull is built from a list of measured and predicted phases of these elements, in the same method. Most of those were relaxed by a learned potential and then loosely by DFT, which in a few left the potential's cell as it was.", "A label such as As1 counts that element's sites, in the structure's order.", "Our list of phases has no other structure of this formula, so none was compared.", "The gap in r²SCAN+rVV10 is typically 20 to 30% too narrow, by our tests."], "structure": {"cell": {"a": 4.482, "b": 14.9, "c": 16.381, "beta": 93.38}, "sites": [["Ba", "4e", 0.2481, 0.202, 0.1786], ["La", "4e", 0.2853, 0.1316, 0.9079], ["As", "4e", 0.3227, 0.5373, 0.8032], ["As", "4e", 0.3636, 0.6348, 0.0171], ["Se", "4e", 0.1749, 0.0123, 0.0599], ["Se", "4e", 0.2382, 0.163, 0.383], ["Se", "4e", 0.2386, 0.6765, 0.722], ["Se", "4e", 0.2531, 0.7117, 0.4722], ["Se", "4e", 0.2996, 0.0874, 0.5917], ["Se", "4e", 0.3273, 0.5258, 0.2873]], "relaxed_in": "r²SCAN+rVV10", "before_relaxation": {"source": "a guess, made by putting other elements into another crystal's structure, and relaxing or resizing it with learned potentials", "space_group": "P2_1/c", "cell": {"a": 4.558, "b": 15.059, "c": 16.378, "beta": 93.37}, "sites": [["Ba", "4e", 0.2389, 0.1983, 0.1798], ["La", "4e", 0.2784, 0.1316, 0.9072], ["As", "4e", 0.331, 0.5413, 0.8031], ["As", "4e", 0.374, 0.6378, 0.0156], ["Se", "4e", 0.1746, 0.0116, 0.0591], ["Se", "4e", 0.2357, 0.164, 0.3843], ["Se", "4e", 0.2455, 0.6777, 0.7218], ["Se", "4e", 0.2643, 0.7105, 0.4719], ["Se", "4e", 0.2965, 0.0919, 0.5935], ["Se", "4e", 0.3327, 0.5251, 0.2878]]}}, "values": {"formation_energy_eV_per_atom": -1.203, "energy_above_hull_meV_per_atom": 0, "cohesive_energy_eV_per_atom": 4.08, "band_gap_eV": 1.33, "gap_is_direct": false, "least_direct_gap_eV": 1.63, "density_g_per_cm3": 5.47, "volume_Å3_per_atom": 27.3, "magnetic_order": "none", "dimensions_of_bonding": 3, "is_polar": false, "nearest_neighbours_Å": {"As–Se": 2.39, "Se–Se": 2.47, "La–Se": 3.01, "Ba–Se": 3.24}, "neighbours": {"Ba": "9 Se at 3.24 to 3.75 Å", "La": "9 Se at 3.01 to 3.42 Å", "As1 and As2": "3 Se at 2.39 to 2.51 Å [AsSe₃ trigonal pyramid]", "Se1": "1 Se at 2.47 Å, 3 La (1 at 3.04, 1 at 3.12 and 1 at 3.25 Å) and 1 Ba at 3.44 Å", "Se2": "1 As at 2.39 Å, 1 La at 3.09 Å and 1 Ba at 3.40 Å", "Se3": "1 As at 2.48 Å, 2 La at 3.15 and 3.17 Å and 2 Ba at 3.28 and 3.33 Å", "Se4": "1 As at 2.44 Å, 2 La at 3.01 and 3.42 Å and 2 Ba at 3.24 and 3.43 Å", "Se5": "2 As at 2.46 and 2.51 Å (99° apart) and 1 Ba at 3.46 Å", "Se6": "1 As at 2.41 Å, 1 La at 3.08 Å and 2 Ba at 3.27 and 3.75 Å"}, "shortest_distances_of_other_pairs_Å": {"Ba–As": 4.11}, "lowest_mixture_of_other_formulas": [{"formula": "Ba2As2Se5", "space_group": "P2_1", "share_of_atoms": 0.45, "formation_energy_eV_per_atom": -1.222, "structure_is_from": "the Materials Project"}, {"formula": "LaSe2", "space_group": "P2_1/c", "share_of_atoms": 0.3, "formation_energy_eV_per_atom": -2.043, "structure_is_from": "the Materials Project"}, {"formula": "As2Se3", "space_group": "P2_1/c", "share_of_atoms": 0.25, "formation_energy_eV_per_atom": -0.137, "structure_is_from": "the Materials Project"}], "energy_above_that_mixture_meV_per_atom": -6}, "notes_on_the_results": {"notes": ["Its formula gives only the ratio of its atoms. Judged by their distances, some form Se2 groups.", "Through its 9 Se, Ba shares faces with 2 Ba and 2 La, edges with 2 La and 2 As, and corners with 4 La and 5 As. Through its 9 Se, La shares faces with 2 Ba and 2 La, edges with 2 Ba, 2 La and 2 As, and corners with 4 Ba and 2 As. Through its 3 Se, As1 shares edges with 1 Ba and 1 La, and corners with 3 Ba, 1 La and 1 As (As–Se–As 99°). Through its 3 Se, As2 shares edges with 1 Ba and 1 La, and corners with 2 Ba, 1 La and 1 As (As–Se–As 99°).", "The formation energy is relative to bcc Ba, double hcp La, grey As and trigonal Se.", "The relaxed crystal is itself among the listed phases, one built by analogy with a form of BaLaSb₂Se₆.", "No moments survive from a start with parallel spins.", "The band gap is indirect, from a point near k = (0.49, 0, 0.2) to the zone-boundary point k = (0, 0, 0.5). The least direct gap lies at a point near k = (0.5, 0, −0.33). Here k is in the reciprocal axes of the conventional cell."], "on_the_method": {"known_error": "On compounds with a large volume per atom in our tests, it missed measured formation enthalpies by 0.06 eV per atom and volumes by 1.7% on average. Its competing phases and elements may have used any of our builds. Put on one zero, their energies agreed within 0.13 meV per atom in nine of ten, but about one magnetic run in fifty ended in another state."}}, "run_times": {"relaxation_and_ground_state": ["The learned potential PET-MAD, first guess at the structure, which DFT may not use (40 atoms): 13 s on 4 vCPUs (AMD EPYC).", "r²SCAN+rVV10 single point, 2 runs (40 atoms): 25 s (8 k-points, spin-polarised) and 30 s (40 k-points) on 16 vCPUs (Intel Xeon).", "r²SCAN+rVV10 relaxation (40 atoms, 8 k-points, 7 steps): 39 s on 16 vCPUs (Intel Xeon).", "r²SCAN+rVV10 single point with band energies, 3 runs (40 atoms, 8 k-points): from 20 s (bands at 15 k-points) to 41 s (bands at 20 k-points) on 16 vCPUs (Intel Xeon), summing to 96 s.", "Together these used 52 vCPU-minutes."]}}